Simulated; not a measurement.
{"formula": "CuWO4", "space_group": "P-1", "property": "the band gap in LAK, TASK, mTASK or HLE17, semilocal stand-ins for a hybrid", "method": {"name": "a meta-GGA made for gaps, starting from the crystal as relaxed in r²SCAN", "program": "VASP 6.6.1", "settings": {"functional": "LAK"}, "run_in": "LAK", "in_general": "Each meta-GGA is self-consistent on the ground state's structure and magnetic order, without spin–orbit coupling. Against measured gaps, our mean signed errors for s–p semiconductors and for insulators over 4.5 eV were: TASK +0.1 and −0.5 eV, mTASK +0.4 and +0.5, LAK −0.2 and −2.4, HLE17 −0.3 and −1.7, and r²SCAN −0.6 and −2.5. All were low for oxides with empty d shells, and TASK averaged −0.7 in oxides and fluorides. VASP gives the levels, and our own scripts find the band edges. Any check in GPAW calls Libxc through a wrapper of our own for LAK and HLE17, and makes some of its PAW files afresh."}, "values": {"band_gap_in_LAK_in_eV": 1.61, "excess_of_the_least_direct_gap_over_the_band_gap_in_LAK_in_eV": 0.02}, "structure": {"cell": {"a": 4.72, "b": 4.874, "c": 5.874, "alpha": 87.78, "beta": 82.03, "gamma": 86.96}, "sites": [["Cu", "2i", 0.0065, 0.2476, 0.3447], ["W", "2i", 0.4779, 0.2551, 0.8279], ["O", "2i", 0.2348, 0.9036, 0.3806], ["O", "2i", 0.2491, 0.4297, 0.649], ["O", "2i", 0.2832, 0.9485, 0.911], ["O", "2i", 0.2858, 0.4289, 0.1206]], "relaxed_in": "r²SCAN", "starting_structure": "a measured one from the Crystallography Open Database"}, "notes_on_the_results": {"notes": ["Band gap in LAK, by VASP, on the structure and in the magnetic order that r²SCAN gave: 1.61 eV, indirect. The least direct gap is 1.63 eV. That is in the zone of the magnetic cell, which is twice as large as the crystal's primitive cell and folds its bands.", "Band gap in r²SCAN itself, by our DFT code in the ground state: 1.28 eV, indirect.", "Moments within atomic spheres in LAK: Cu 0.73 μB (r²SCAN has 0.68)."]}, "run_times": {"this_calculation": ["VASP, LAK ground state and band-edge search, including its r²SCAN start (24 atoms, 36 k-points, spin-polarised): 60 min on 16 vCPUs (AMD EPYC)."]}}